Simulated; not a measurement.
{"formula": "Sc3MgC", "space_group": "Pm-3m", "property": "magnetic moments under pressure", "method": {"name": "r²SCAN, from cells of slightly less and more volume with the shape and atoms relaxed, at 0 K", "program": "dft", "known_error": "In our tests of r²SCAN on three strongly magnetic metals, the net moment's fall with pressure was within 12% of the measured one in two of them, but three times too small in YFe₂, and in 29 crystals whose d ln m/d ln V was 1 or more, another meta-GGA found no magnetic order in half, and typically differed by a factor of two in the rest."}, "caution": "The crystal's structure or ground state is in some doubt; see the notes after the results.", "values": {"log_moment_slope_with_log_volume": -0.49, "hydrostatic_bulk_modulus_GPa": 88.1}, "structure": {"cell": {"a": 4.608}, "sites": [["Sc", "3c", 0, 0.5, 0.5], ["Mg", "1a", 0, 0, 0], ["C", "1b", 0.5, 0.5, 0.5]], "relaxed_in": "r²SCAN", "starting_structure": "a calculated one, made by putting other elements into a structure from the Materials Project or the Crystallography Open Database and relaxing it with the learned potential PET-OMat"}, "ground_state": {"method": "r²SCAN", "program": "dft", "energy_above_hull_meV_per_atom": 0, "magnetic_order": "ferromagnetic"}, "notes_on_the_results": {"notes": ["With 2% less and more volume (steps of 0.02 in ln V), and the shape and atoms relaxed, in the same magnetic order, the pressure changes by +1.83 and −1.70 GPa, which is a bulk modulus of 88.1 GPa.", "The integral of the spin density's size, which is 0.22 μB per atom, changes by +1.04% when squeezed and by −0.93% when stretched, so d ln m/d ln V is −0.49. The net moment changes by +0.014 and −0.013 μB per formula unit.", "The remaining notes are on the crystal's structure and ground state.", "DFT often gives a metal weak moments that the real one lacks, so this one's may not be real."]}, "run_times": {"this_property": ["r²SCAN relaxation in a fixed cell, 3 runs (5 atoms, 11×11×11 k-mesh, spin-polarised, 1 step): 6 to 8 s each on 16 vCPUs (AMD EPYC), summing to 21 s."]}}